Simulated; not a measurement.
{"formula": "NaNiIO6", "space_group": "P312", "property": "Bader charges", "method": {"name": "r²SCAN, with Bader's analysis of the density", "program": "our DFT code", "known_error": "In our tests on over 100 crystals, our DFT code's and VASP's mean charges of an element differed by 0.01 e in the median, and by about 0.3 e at most, in perchlorates, where our DFT code's match a calculation with all the electrons."}, "notes": ["A Bader charge is not an oxidation state: in a salt it's usually smaller, and in an alloy it also counts how the atoms share the space.", "Our own script averages the atoms' charges, and gives any maximum of the density on a bond between two like atoms of a non-metal or metalloid to those atoms.", "The values leave out spin–orbit coupling.", "The remaining notes are on the crystal's structure and ground state.", "The gap in r²SCAN is typically 20 to 30% too narrow, by our tests."], "values": {"mean_charges_e": {"Na": 0.91, "Ni": 1.57, "I": 3.59, "O": -1.01}, "mean_basin_volumes_Å3": {"Na": 8.6, "Ni": 6.6, "I": 8.6, "O": 14.3}}, "structure": {"cell": {"a": 4.935, "c": 5.189}, "sites": [["Na", "1a", 0, 0, 0], ["Ni", "1d", "1/3", "2/3", 0.5], ["I", "1f", "2/3", "1/3", 0.5], ["O", "6l", 0.003, 0.3737, 0.7019]], "relaxed_in": "r²SCAN", "starting_structure": "a calculated one from the Materials Project"}, "ground_state": {"method": "r²SCAN", "program": "our DFT code", "energy_above_hull_meV_per_atom": 0, "magnetic_order": "none"}, "run_times": {"this_property": ["Our DFT code, r²SCAN single point with Bader charges (9 atoms, 448 k-points): 22 s on 4 vCPUs (AMD EPYC)."]}}